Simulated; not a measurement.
{"formula": "Y3NbO7", "space_group": "C222_1", "property": "spin–orbit splittings at the band edges", "method": {"name": "r²SCAN with spin–orbit coupling", "program": "dft", "known_error": "In our tests on 11 semiconductors with no atom heavier than tellurium, r²SCAN's split-off energies were typically 5% under the measured ones (in Carrier and Wei, arXiv:cond-mat/0403409), while its gaps are usually too narrow, and its spin splittings have had only one test against measurement (Sakano et al., arXiv:1205.3005)."}, "notes": ["The bands, and so the gap, were made self-consistent with spin–orbit coupling, with no atom moved.", "Coordinates of k are in the reciprocal axes of the conventional cell.", "The remaining notes are on the crystal's structure and ground state.", "In a wide-gap oxide of Ti, V, Nb, Ta, Mo or W, the gap in r²SCAN is typically 0 to 15% below the measured edge of absorption, by our tests."], "structure": {"cell": {"a": 7.514, "b": 10.486, "c": 7.428}, "sites": [["Y", "4a", 0.0353, 0, 0], ["Y", "8c", 0.2322, 0.2681, 0.759], ["Nb", "4a", 0.5024, 0, 0], ["O", "4b", 0, 0.1289, 0.25], ["O", "4b", 0, 0.5691, 0.25], ["O", "4b", 0, 0.8604, 0.25], ["O", "8c", 0.1787, 0.372, 0.0447], ["O", "8c", 0.2057, 0.3769, 0.4767]], "relaxed_in": "r²SCAN", "starting_structure": "a calculated one from the Alexandria database"}, "values": {"r²SCAN_gap_without_the_coupling_eV": 3.35, "r²SCAN_gap_with_the_coupling_eV": 3.35, "valence_top_at": "zone-boundary point k = (0, 1, 0)", "conduction_bottom_at": "Γ", "valence_spin_splitting_meV": 0, "valence_spin_splitting_coefficient_α_eV_Å": "under 0.05", "conduction_spin_splitting_meV": 0, "conduction_spin_splitting_coefficient_α_eV_Å": 0.06}, "ground_state": {"method": "r²SCAN", "program": "dft", "energy_above_hull_meV_per_atom": 7, "magnetic_order": "none"}, "notes_on_the_results": {"notes": ["Without the coupling, neither edge is a threefold level that lies clear of the other bands, so no split-off energy is given.", "Spins at the valence edge: the band's two branches lie within 1 meV of each other. Near the zone-boundary point k = (0, 1, 0) they have no splitting that is linear in k, or one with a coefficient under 0.05 eV Å.", "Spins at the conduction edge: the band's two branches lie within 1 meV of each other. Near Γ they part by 2αk, with a linear coefficient α of 0.06 eV Å across [1 0 0] and next to nothing along it. The spins point towards the point or away from it, in a radial pattern. Their component along any one axis makes up at most 77% of their squared length, with each direction of k weighted by its splitting squared. By the same measure, Rashba's pattern makes up 0%."]}, "run_times": {"this_property": ["r²SCAN+SOC single point with band energies (22 atoms, 36 k-points, with a search for the band edges over many further k-points): 58 s on 16 vCPUs (AMD EPYC)."]}}